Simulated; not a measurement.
{"formula": "Be3Mn4Ge3O12Se", "space_group": "P-43n", "property": "band gap and magnetic moments under pressure", "method": {"name": "r²SCAN+U (U = 1.7 eV on Mn), from cells of slightly less and more volume with the shape and atoms relaxed, at 0 K", "program": "dft", "known_error": "In our tests of r²SCAN on nine mostly stiff crystals without moments, the gap's dE/d ln V was on average 1.0 eV from the measured one and its dE/dP 7 meV per GPa, though a soft crystal's error per GPa can be many times that, and those tests say nothing of a magnet's slopes."}, "notes": ["The remaining notes are on the crystal's structure and ground state.", "In our tests on oxides, the gap in r²SCAN with a U missed measured ones by 0.5 eV on average, and was about as often too wide as too narrow.", "r²SCAN+U can choose the wrong magnetic order, or give one to a crystal that really has none."], "structure": {"cell": {"a": 8.516}, "sites": [["Be", "6c", 0.25, 0.5, 0], ["Mn", "8e", 0.1738, 0.1738, 0.1738], ["Ge", "6d", 0.25, 0, 0.5], ["O", "24i", 0.0882, 0.3533, 0.6361], ["Se", "2a", 0, 0, 0]], "relaxed_in": "r²SCAN+U (U = 1.7 eV on Mn)", "starting_structure": "a calculated one from the Materials Project"}, "values": {"gap_slope_with_pressure_meV_per_GPa": 14.0, "gap_slope_with_log_volume_eV": -1.56, "least_direct_gap_slope_with_log_volume_eV": -1.6, "log_moment_slope_with_log_volume": 0.07, "hydrostatic_bulk_modulus_GPa": 111}, "ground_state": {"method": "r²SCAN+U", "program": "dft", "energy_above_hull_meV_per_atom": 0, "band_gap_eV": 3.06, "magnetic_order": "antiferromagnetic"}, "notes_on_the_results": {"notes": ["With 2% less and more volume (steps of 0.02 in ln V), and the shape and atoms relaxed, in the same magnetic order, the pressure changes by +2.32 and −2.14 GPa, which is a bulk modulus of 111 GPa.", "The r²SCAN+U gap changes by +29 meV when squeezed and by −34 meV when stretched, so dE/d ln V is −1.56 eV and dE/dP is 14.0 meV per GPa.", "The least direct gap changes by +29 meV when squeezed and by −35 meV when stretched, so its dE/d ln V is −1.60 eV and its dE/dP is 14.4 meV per GPa.", "The integral of the spin density's size, which is 0.86 μB per atom, changes by −0.14% when squeezed and by +0.13% when stretched, so d ln m/d ln V is 0.07."]}, "run_times": {"this_property": ["r²SCAN+U relaxation in a fixed cell, 5 runs (46 atoms, 54 k-points, spin-polarised): from 41 s (2 steps) to 1.7 min (4 steps) on 16 vCPUs, summing to 6.4 min.", "r²SCAN+U single point with band energies, 3 runs (46 atoms, 54 k-points, bands at 28 k-points, spin-polarised): 66 s to 2.9 min each on 16 vCPUs (Intel Xeon), summing to 5.2 min.", "Together these used 3.1 vCPU-hours."]}}